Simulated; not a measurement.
{"formula": "Cd3ZnSe4", "space_group": "P-43m", "property": "second-order optical susceptibility", "method": {"name": "r²SCAN perturbation theory to third order, for the electrons at low frequency with the ions held, on the structure from r²SCAN+rVV10", "program": "The DFT code, with our own scripts for the figures over directions", "known_error": "In our tests on CdTe, ZnGeP₂, GaAs and ZnO, whose gaps in r²SCAN are under 1.5 eV, the largest entries were 1.2, 1.2, 1.35 and 3.2 times those measured with infrared light (ZnO's by Zu et al., arXiv:2304.14532), and a smaller entry was far rougher."}, "notes": ["The response has local fields but no excitons, and keeps r²SCAN's own gap, which is about 1.2 eV on its k-mesh, though a mesh can miss the band edges.", "d is half of χ⁽²⁾, in Voigt's notation with x, y and z along a, b and c. Symmetry, and Kleinman's at low frequency, gives the entries that aren't listed, and all change sign in the inverted crystal.", "A powder's d is Kurtz and Perry's root mean square over orientations, which ignores phase matching. The largest d is a size, without its sign.", "A direction in square brackets is a lattice vector's.", "The remaining notes are on the crystal's structure and ground state.", "The gap in r²SCAN+rVV10 is typically 20 to 30% too narrow, by our tests."], "values": {"powder_d_pm_per_V": 25.6, "largest_d_with_pump_and_harmonic_polarised_alike_pm_per_V": 34.9, "light_polarised_for_that_d": "along [111]", "d_pm_per_V": {"d14": 30.3}, "refractive_index": 2.555, "miller_ratio_pm_per_V": 0.152}, "structure": {"cell": {"a": 5.984}, "sites": [["Cd", "3c", 0, 0.5, 0.5], ["Zn", "1a", 0, 0, 0], ["Se", "4e", 0.2376, 0.2376, 0.2376]], "relaxed_in": "r²SCAN+rVV10", "starting_structure": "a calculated one from the Materials Project"}, "ground_state": {"method": "r²SCAN+rVV10", "program": "dft", "energy_above_hull_meV_per_atom": 9, "magnetic_order": "none"}, "notes_on_the_results": {"notes": ["Miller's ratio is the powder's d over the cube of the mean linear susceptibility. The run bounds its own numerical error at 0.01 pm/V in an entry of d."]}, "run_times": {"this_property": ["r²SCAN DFPT Raman tensors and χ⁽²⁾ with their ground state (8 atoms, 4×4×4 k-mesh, 8×8×8 k-mesh for the density and further k-points of its own for the field's response): 12 s on one H100 GPU."]}}